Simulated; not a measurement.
{"formula": "TiIrAu", "space_group": "C2/m", "property": "plasma frequency and Fermi velocity", "method": {"name": "r²SCAN", "program": "The DFT code and BoltzTraP2 26.3.1", "known_error": "In our tests on 28 metals, its plasma frequencies missed the measured ones by 13% in the median and were mostly too high, most of all in the magnets Fe and FeSn, at 1.7 and 2.6 times the measured."}, "notes": ["BoltzTraP2 interpolated the bands from 551 irreducible k-points. The sums over the Fermi surface are at 300 K, without spin–orbit coupling. The plasma frequency is Drude's, unscreened. All electrons are taken to have one mean free path λ, which isn't calculated. Correlations that make electrons heavier are left out."], "values": {"plasma_frequency_eV": 3.62, "rms_fermi_velocity_1e5_m_per_s": 3.89, "resistivity_times_mean_free_path_1e-16_ohm_m2": 15.8, "lowest_plasma_frequency_eV": 3.06, "highest_plasma_frequency_eV": 3.88, "resistivity_times_mean_free_path_along_best_axis_1e-16_ohm_m2": 14.3, "resistivity_times_mean_free_path_along_worst_axis_1e-16_ohm_m2": 19.6}, "structure": {"cell": {"a": 9.579, "b": 2.95, "c": 7.245, "beta": 111.87}, "sites": [["Ti", "4i", 0.0126, 0, 0.2412], ["Ir", "4i", 0.351, 0, 0.9563], ["Au", "4i", 0.3377, 0, 0.4075]], "relaxed_in": "r²SCAN", "starting_structure": "a calculated one from the Alexandria database"}, "ground_state": {"method": "r²SCAN", "program": "dft", "energy_above_hull_meV_per_atom": 83, "magnetic_order": "none"}, "notes_on_the_results": {"notes": ["The plasma frequency is 3.88 eV along b, 3.87 at 8° from c and 3.06 at 8° from the normal to the bc plane, with a root mean square of 3.62. On their own k-mesh, these sums have 0.53 states per eV and atom at the Fermi level.", "The resistivity times λ is 14.3 × 10⁻¹⁶ Ω m² along b, 14.4 at 20° from c and 19.6 at 20° from the normal to the bc plane, with a harmonic mean of 15.8."]}, "run_times": {"this_property": ["r²SCAN single point with band energies (6 atoms, 480 k-points, bands at 198 k-points): 31 s on 4 vCPUs (Intel Xeon).", "r²SCAN single point with band energies, 2 runs (6 atoms, 480 k-points): 11 s (bands at 320 k-points) and 17 s (bands at 551 k-points) on 16 vCPUs (Intel Xeon).", "BoltzTraP2, band interpolation and Boltzmann transport, 2 runs (6 atoms, 5 bands): 4 s (198 irreducible k-points) and 5 s (551 irreducible k-points) on 4 vCPUs (Intel Xeon).", "Together these used 10 vCPU-minutes."]}}